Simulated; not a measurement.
{"formula": "RaPaO3", "space_group": "Pnma", "property": "altermagnetism and spin splitting", "method": {"name": "r²SCAN", "program": "dft", "known_error": "Its classing of a given order agreed with a second analysis for all 137 antiferromagnets in our tests, and r²SCAN overstated the largest splitting by 40% in the one metal that we set against photoemission (Yang et al., arXiv:2405.12575)."}, "notes": ["These values belong to the calculated collinear order, which may well not be the real one, and another order would have others.", "The remaining notes are on the crystal's structure and ground state.", "Rough estimates, from structures that learned potentials relaxed, put some other structures of this formula higher, and DFT didn't calculate them.", "Nearly all the compounds of Ra from which the hull is built are copies of like elements' compounds, so a missing competing phase is likelier than usual.", "Few compounds of Pa have been made, so a missing competing phase is likelier than usual.", "A partly filled 5f shell has several states in r²SCAN, and a calculation can end in one that is up to 0.1 eV per atom above the lowest, with another gap and another ranking of the magnetic orders.", "The moments on protactinium are the spins alone, without the orbital moment, which opposes the spin and is usually as large or larger. The real moments on protactinium, and their order, may be quite different, or they may vanish.", "r²SCAN puts the filled 5f levels of protactinium too high and the empty ones too low, so the real gap may be much wider than r²SCAN's, as it was by 1.5 to 2 eV in our tests of three dioxides.", "With spin–orbit coupling a gap in r²SCAN is usually too narrow, so it needn't be nearer the real one than the gap without.", "r²SCAN can choose the wrong magnetic order, or give one to a crystal that really has none."], "caution": "Some of these results are doubtful; see the notes after them.", "structure": {"cell": {"a": 6.354, "b": 8.966, "c": 6.395}, "sites": [["Ra", "4c", 0.0079, 0.25, 0.4949], ["Pa", "4a", 0, 0, 0], ["O", "4c", 0.4939, 0.25, 0.5654], ["O", "8d", 0.2378, 0.5357, 0.7381]], "relaxed_in": "r²SCAN", "starting_structure": "a guess, made by putting other elements into another crystal's structure, with its cell estimated from like compounds, by learned potentials and a fit to DFT's volumes"}, "values": {"is_altermagnet": true, "largest_spin_moment_within_a_sphere_μB": 0.77, "wave_type": "d", "mean_splitting_in_the_top_1_eV_of_filled_states_eV": 0.002, "mean_splitting_in_the_bottom_1_eV_of_empty_states_eV": 0.015, "largest_splitting_in_those_filled_states_eV": 0.008, "is_clearly_below_other_sorts_of_order": false, "best_other_order_less_best_altermagnet_meV_per_magnetic_atom": 0.7}, "ground_state": {"method": "r²SCAN", "program": "dft", "energy_above_hull_meV_per_atom": 0, "magnetic_order": "antiferromagnetic"}, "notes_on_the_results": {"notes": ["In the calculated order, spins are opposed in all of the Pa–Pa pairs at 4.48 Å and in all at 4.51 Å. The real crystal's pattern can be another.", "It is an altermagnet, of d-wave type. No translation or inversion takes one spin's atoms to the other's, but a twofold screw rotation does. So the two spins' bands are split, with a sign that changes across two surfaces through Γ. Of the orders that were searched, the best that isn't an altermagnet lies within 1 meV per Pa of it, which is too close to rank. That compares the best order of each sort on the structure and k-points of the search's rougher runs, and so leaves out what each gains by relaxing. An order that alternates from cell to cell is no altermagnet. For each of the 7 distinct ways to double the cell, the one that is most like this order was also run, with no atom moved from this order's own relaxed structure. The lowest of those, which alternates across the (010) planes, lies within 1 meV per Pa of it, which is too close to rank. The energy that is given for the best other order counts the lowest of the doubled cells too.", "The splittings leave out spin–orbit coupling, and are between each band and the same band of the other spin at its k-point. A mean splitting is over a mesh of 251 k-points that is skewed to keep off the planes where symmetry allows no splitting. The largest splitting found in the top 1 eV of the filled states is 0.008 eV, between −0.03 and −0.02 eV from the valence top, at a point near k = (0.18, 0.28, 0.41). Bands are paired in order of energy, which understates a splitting where they cross. Here k is in the reciprocal axes of the conventional cell."]}, "run_times": {"this_property": ["r²SCAN single point with band energies (20 atoms, 96 k-points, bands at 125 k-points, spin-polarised): 3.1 min on 16 vCPUs (Intel Xeon).", "r²SCAN single point, 8 runs (spin-polarised): from 74 s (20 atoms, 64 k-points) to 5.5 min (40 atoms, 32 k-points) on 16 vCPUs (Intel Xeon), summing to 24 min.", "Together these used 7.2 vCPU-hours."]}}